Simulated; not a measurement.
{"formula": "Sc2HfCu4Si4", "space_group": "Immm", "property": "plasma frequency and Fermi velocity", "method": {"name": "r²SCAN", "program": "The DFT code and BoltzTraP2 26.3.1", "known_error": "In our tests on 28 metals, its plasma frequencies missed the measured ones by 13% in the median and were mostly too high, most of all in the magnets Fe and FeSn, at 1.7 and 2.6 times the measured."}, "notes": ["BoltzTraP2 interpolated the bands from 1455 irreducible k-points. The sums over the Fermi surface are at 300 K, without spin–orbit coupling. The plasma frequency is Drude's, unscreened. All electrons are taken to have one mean free path λ, which isn't calculated. Correlations that make electrons heavier are left out."], "values": {"plasma_frequency_eV": 3.21, "rms_fermi_velocity_1e5_m_per_s": 4.62, "resistivity_times_mean_free_path_1e-16_ohm_m2": 24.9, "lowest_plasma_frequency_eV": 2.82, "highest_plasma_frequency_eV": 3.54, "resistivity_times_mean_free_path_along_best_axis_1e-16_ohm_m2": 21.3, "resistivity_times_mean_free_path_along_worst_axis_1e-16_ohm_m2": 27.7}, "structure": {"cell": {"a": 3.94, "b": 6.346, "c": 12.939}, "sites": [["Sc", "4i", 0, 0, 0.3741], ["Hf", "2b", 0, 0.5, 0.5], ["Cu", "8l", 0, 0.1934, 0.1715], ["Si", "4g", 0, 0.3096, 0], ["Si", "4j", 0.5, 0, 0.216]], "relaxed_in": "r²SCAN", "starting_structure": "a calculated one from the Open Quantum Materials Database"}, "ground_state": {"method": "r²SCAN", "program": "dft", "energy_above_hull_meV_per_atom": 0, "magnetic_order": "none"}, "notes_on_the_results": {"notes": ["The plasma frequency is 3.54 eV along b, 3.22 along a and 2.82 along c, with a root mean square of 3.21. On their own k-mesh, these sums have 0.27 states per eV and atom at the Fermi level.", "The resistivity times λ is 21.3 × 10⁻¹⁶ Ω m² along b, 26.8 along c and 27.7 along a, with a harmonic mean of 24.9."]}, "run_times": {"this_property": ["r²SCAN single point with band energies, 8 runs (11 atoms, 288 k-points): from 10 s (bands at 93 k-points) to 29 s (bands at 728 k-points) on 16 vCPUs (AMD EPYC), summing to 2.5 min.", "BoltzTraP2, band interpolation and Boltzmann transport, 4 runs (11 atoms, 4 bands): from 5 s (93 irreducible k-points) to 15 s (1,455 irreducible k-points) on 4 vCPUs (AMD EPYC), summing to 32 s.", "Together these used 43 vCPU-minutes."]}}